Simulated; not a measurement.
{"formula": "Ca2BiO4", "space_group": "Fd-3m", "property": "band gap and magnetic moments under pressure", "method": {"name": "r²SCAN, from cells of slightly less and more volume with the shape and atoms relaxed, at 0 K", "program": "dft", "known_error": "In our tests of r²SCAN on nine mostly stiff crystals without moments, the gap's dE/d ln V was on average 1.0 eV from the measured one and its dE/dP 7 meV per GPa, though a soft crystal's error per GPa can be many times that, and those tests say nothing of a magnet's slopes."}, "notes": ["The slopes leave out spin–orbit coupling, which can change them.", "The remaining notes are on the crystal's structure and ground state.", "r²SCAN can choose the wrong magnetic order, or give one to a crystal that really has none."], "caution": "Some of these results are doubtful; see the notes after them.", "values": {"gap_slope_with_pressure_meV_per_GPa": -4.0, "gap_slope_with_log_volume_eV": 0.43, "least_direct_gap_slope_with_log_volume_eV": 0.66, "log_moment_slope_with_log_volume": 0.29, "hydrostatic_bulk_modulus_GPa": 107}, "structure": {"origin_choice": 2, "cell": {"a": 9.554}, "sites": [["Ca", "16c", 0, 0, 0], ["Bi", "8b", 0.375, 0.375, 0.375], ["O", "32e", 0.2454, 0.2454, 0.2454]], "relaxed_in": "r²SCAN", "starting_structure": "a calculated one from the Open Quantum Materials Database"}, "ground_state": {"method": "r²SCAN", "program": "dft", "energy_above_hull_meV_per_atom": 77, "band_gap_eV": 0.3, "band_gap_with_spin_orbit_eV": 0.3, "magnetic_order": "antiferromagnetic"}, "notes_on_the_results": {"notes": ["With 1% less and more volume (steps of 0.01 in ln V), and the shape and atoms relaxed, in the same magnetic order, the pressure changes by +1.09 and −1.05 GPa, which is a bulk modulus of 107 GPa.", "The r²SCAN gap changes by −4 meV when squeezed and by +4 meV when stretched, so dE/d ln V is 0.43 eV and dE/dP is −4.0 meV per GPa.", "The least direct gap changes by −6 meV when squeezed and by +7 meV when stretched, so its dE/d ln V is 0.66 eV and its dE/dP is −6.2 meV per GPa.", "The integral of the spin density's size, which is 0.15 μB per atom, changes by −0.29% when squeezed and by +0.29% when stretched, so d ln m/d ln V is 0.29.", "A slope of under 1 eV in the volume is within the method's error, so even its sign is unsure.", "The remaining notes are on the crystal's structure and ground state.", "Another structure of this formula, one from Alexandria in space group Pbam, lies 35 meV per atom below the crystal.", "In r²SCAN, a gap as narrow as this crystal's is often half the real one, or less.", "By the formula's charges, its Bi has a partly filled s shell, so in the real crystal those ions may split into two valences, and have no moments. In our tests the lowest forms of BaBiO₃, SrBiO₃ and BiO₂ had two Bi sites and no moments."]}, "run_times": {"this_property": ["r²SCAN relaxation in a fixed cell, 6 runs (28 atoms, 96 k-points, spin-polarised): from 23 s (1 step) to 39 s (4 steps) on 16 vCPUs, summing to 3.2 min.", "r²SCAN single point with band energies, 3 runs (28 atoms, 96 k-points, spin-polarised): from 48 s to 67 s (both of those: bands at 94 k-points) on 16 vCPUs (AMD EPYC), summing to 3.0 min.", "Together these used 99 vCPU-minutes."]}}